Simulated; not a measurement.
{"formula": "RuSbAs", "space_group": "Pmn2_1", "property": "second-order optical susceptibility", "method": {"name": "r²SCAN perturbation theory to third order, for the electrons at low frequency with the ions held", "program": "The DFT code, with our own scripts for the figures over directions", "known_error": "In our tests on CdTe, ZnGeP₂, GaAs and ZnO, whose gaps in r²SCAN are under 1.5 eV, the largest entries were 1.2, 1.2, 1.35 and 3.2 times those measured with infrared light (ZnO's by Zu et al., arXiv:2304.14532), and a smaller entry was far rougher."}, "notes": ["The response has local fields but no excitons, and keeps r²SCAN's own gap, which is about 0.4 eV on its k-mesh, though a mesh can miss the band edges.", "d is half of χ⁽²⁾, in Voigt's notation with x, y and z along a, b and c. Symmetry, and Kleinman's at low frequency, gives the entries that aren't listed, and all change sign in the inverted crystal.", "A powder's d is Kurtz and Perry's root mean square over orientations, which ignores phase matching. The largest d is a size, without its sign.", "A direction in square brackets is a lattice vector's.", "The values leave out spin–orbit coupling."], "caution": "The crystal's structure or ground state is in some doubt; see the notes after the results.", "values": {"powder_d_pm_per_V": 145, "largest_d_with_pump_and_harmonic_polarised_alike_pm_per_V": 226, "light_polarised_for_that_d": "along [102]", "d_pm_per_V": {"d33": 225, "d31": 120, "d32": 40.4}, "refractive_indices_for_light_polarised": {"along a": 4.236, "along b": 4.569, "along c": 4.995}, "miller_ratio_pm_per_V": 0.017}, "structure": {"cell": {"a": 3.117, "b": 5.703, "c": 6.463}, "sites": [["Ru", "2a", 0, 0.2298, 0], ["Sb", "2a", 0, 0.4205, 0.369], ["As", "2a", 0, 0.066, 0.6432]], "relaxed_in": "r²SCAN", "starting_structure": "a calculated one from the Open Quantum Materials Database"}, "ground_state": {"method": "r²SCAN", "program": "dft", "energy_above_hull_meV_per_atom": 23, "magnetic_order": "none"}, "notes_on_the_results": {"notes": ["Miller's ratio is the powder's d over the cube of the mean linear susceptibility. The run bounds its own numerical error at 2.34 pm/V in an entry of d.", "The remaining notes are on the crystal's structure and ground state.", "In r²SCAN, a gap as narrow as this crystal's is often half the real one, or less."]}, "run_times": {"this_property": ["r²SCAN DFPT Raman tensors and χ⁽²⁾ with their ground state (6 atoms, 128 k-points, 637-point k-mesh for the density and further k-points of its own for the field's response): 3.8 min on 16 vCPUs (Intel Xeon)."]}}